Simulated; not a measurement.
{"formula": "C32H32Br2N4Pd", "space_group": "P-1", "property": "spin–orbit splittings at the band edges", "method": {"name": "r²SCAN with spin–orbit coupling", "program": "dft", "known_error": "In our tests on 11 semiconductors with no atom heavier than tellurium, r²SCAN's split-off energies were typically 5% under the measured ones (in Carrier and Wei, arXiv:cond-mat/0403409), while its gaps are usually too narrow, and its spin splittings have had only one test against measurement (Sakano et al., arXiv:1205.3005)."}, "notes": ["The bands, and so the gap, were made self-consistent with spin–orbit coupling, with no atom moved.", "The crystal has an inversion, which with time reversal keeps every level twofold, so no band's spins are split.", "Coordinates of k are in the reciprocal axes of the conventional cell.", "The remaining notes are on the crystal's structure and ground state.", "In a crystal of molecules, the gap in r²SCAN+rVV10 was typically 35 to 45% narrower than by G₀W₀ in our tests."], "caution": "The crystal's structure or ground state is in some doubt; see the notes after the results.", "structure": {"cell": {"a": 7.515, "b": 8.935, "c": 11.198, "alpha": 94.86, "beta": 98.6, "gamma": 96.75}, "sites": [["N", "2i", 0.0893, 0.141, 0.7512], ["N", "2i", 0.0937, 0.2057, 0.9576], ["H", "2i", 0.0227, 0.0388, 0.7627], ["H", "2i", 0.0363, 0.3658, 0.0902], ["H", "2i", 0.126, 0.6299, 0.5824], ["H", "2i", 0.0915, 0.2647, 0.2988], ["H", "2i", 0.1129, 0.5739, 0.2892], ["H", "2i", 0.2282, 0.7588, 0.2987], ["H", "2i", 0.2542, 0.3066, 0.1208], ["H", "2i", 0.2824, 0.4368, 0.6814], ["H", "2i", 0.2843, 0.6391, 0.4142], ["H", "2i", 0.3153, 0.6524, 0.1117], ["H", "2i", 0.3029, 0.1, 0.3904], ["H", "2i", 0.29, -0.049, 0.6857], ["H", "2i", 0.3864, 0.944, 0.551], ["H", "2i", 0.4239, 0.7014, 0.7511], ["H", "2i", 0.4364, 0.8075, 0.9621], ["H", "2i", 0.4675, 0.0898, 0.6702], ["Pd", "1a", 0, 0, 0], ["C", "2i", 0.0306, 0.6999, 0.5411], ["C", "2i", 0.0359, 0.7325, 0.422], ["C", "2i", 0.0896, 0.1773, 0.6297], ["C", "2i", 0.0915, 0.241, 0.3923], ["C", "2i", 0.1281, 0.2408, 0.8509], ["C", "2i", 0.1523, 0.3355, 0.0488], ["C", "2i", 0.1732, 0.6733, 0.3525], ["C", "2i", 0.2166, 0.3971, 0.8589], ["C", "2i", 0.2127, 0.1158, 0.5638], ["C", "2i", 0.2291, 0.4567, 0.98], ["C", "2i", 0.2112, 0.1487, 0.4441], ["C", "2i", 0.2875, 0.4832, 0.7746], ["C", "2i", 0.3069, 0.6043, 0.0185], ["C", "2i", 0.3454, 0.0195, 0.6205], ["C", "2i", 0.3665, 0.6312, 0.814], ["C", "2i", 0.3748, 0.6916, 0.9341], ["Br", "2i", 0.2867, 0.0008, 0.1369]], "relaxed_in": "r²SCAN+rVV10", "starting_structure": "a measured one from the Crystallography Open Database"}, "values": {"r²SCAN_gap_without_the_coupling_eV": 2.51, "r²SCAN_gap_with_the_coupling_eV": 2.48, "valence_top_at": "zone-boundary point k = (−0.5, 0.5, 0.5)", "conduction_bottom_at": "zone-boundary point k = (0, 0.5, −0.5)", "valence_spin_splitting_meV": 0, "valence_spin_splitting_coefficient_α_eV_Å": 0, "conduction_spin_splitting_meV": 0, "conduction_spin_splitting_coefficient_α_eV_Å": 0}, "ground_state": {"method": "r²SCAN+rVV10", "program": "dft", "energy_above_hull_meV_per_atom": 159, "magnetic_order": "none"}, "notes_on_the_results": {"notes": ["Without the coupling, neither edge is a threefold level that lies clear of the other bands, so no split-off energy is given.", "The remaining notes are on the crystal's structure and ground state.", "The crystal's relaxation moved far from the starting structure."]}, "run_times": {"this_property": ["r²SCAN single point, 2 runs (71 atoms): 11 s (12 k-points) and 32 s (60 k-points) on 16 vCPUs (Intel Xeon).", "r²SCAN single point with band energies, 2 runs (71 atoms, 12 k-points): 44 s (bands at 66 k-points) and 52 s (bands at 68 k-points) on 16 vCPUs (Intel Xeon).", "r²SCAN+SOC single point with band energies (71 atoms, 12 k-points, with a search for the band edges over many further k-points): 73 s on 16 vCPUs (Intel Xeon).", "Together these used 57 vCPU-minutes."]}}